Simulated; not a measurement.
{"formula": "BaSnO3", "space_group": "R-3", "property": "orbital make-up of the electronic states", "method": {"name": "r²SCAN, with Löwdin's projections of the states", "program": "our DFT code", "known_error": "In our tests on 61 crystals, our DFT code and VASP agreed within 0.05 eV on a centre and 1 point on a share nine times in ten, but another choice of orbitals often changes a share by 10 to 60% of itself, and typically moves a centre by 0.1 eV, or by 0.3 for an early metal's d and 0.7 for a metal's p."}, "notes": ["Our DFT code projects the states on free atoms' orbitals, made orthogonal by Löwdin's method, and our own script averages over energy, so counts and shares are approximate.", "A shell's centre is the mean energy of the middle 80% of its filled states, over all its element's atoms, and its marks are the means around their 10% and 90% points. Its count includes its share of the bonds, so a formally empty shell has one too.", "What a shell has below the lowest energy that is counted, as in the 2s bands of N, O and F, is left out, so its count can be short.", "Energies are from the valence-band top, and states are counted down to −12 eV, or −17 for Ba 5p and Sn 5s. A shell may have gaps between its marks, so its centre is a mean and needn't be a level. Weight in a distant band can pull a mark far out, and the centre too.", "The shares of the highest filled and the lowest empty state are means over any states that are degenerate with them. Those within 0.3 eV can differ, since a flatter band nearby can outweigh that state.", "The empty d shell of Ba is projected on for the shares, and not for the counts.", "The d shell of Ba is wide enough to take in part of the neighbours' states, so its weight in the filled states can be too high.", "These states are calculated without spin–orbit coupling, which would split Ba 5p and Sn 5p.", "The remaining notes are on the crystal's structure and ground state.", "The gap in r²SCAN is typically 20 to 30% too narrow, by our tests."], "caution": "Some of these results are doubtful; see the notes after them.", "structure": {"cell": {"a": 5.69, "c": 17.312}, "sites": [["Ba", "6c", 0, 0, 0.1284], ["Sn", "6c", 0, 0, 0.3389], ["O", "18f", 0.0095, 0.4166, 0.9306]], "relaxed_in": "r²SCAN", "starting_structure": "a calculated one from the Open Quantum Materials Database"}, "values": {"filled_shells": {"Ba 5p": {"electrons_per_atom": 5.9, "centre_eV": -10.43, "lower_mark_eV": -10.9, "upper_mark_eV": -9.2}, "Sn 5s": {"electrons_per_atom": 0.7, "centre_eV": -5.51, "lower_mark_eV": -6.5, "upper_mark_eV": -4.7}, "Sn 5p": {"electrons_per_atom": 0.9, "centre_eV": -2.97, "lower_mark_eV": -3.8, "upper_mark_eV": -1.8}, "O 2p": {"electrons_per_atom": 5.2, "centre_eV": -1.48, "lower_mark_eV": -4.2, "upper_mark_eV": -0.2}}, "shares_within_0.3_eV_of_the_valence_band_top_percent": {"O 2p": 94, "Ba 5d": 2, "the rest": 4}, "shares_within_0.3_eV_of_the_conduction_band_bottom_percent": {"Sn 5s": 21, "O 2p": 18, "Ba 5d": 1, "the rest": 60}, "shares_of_the_highest_filled_state_percent": {"O 2p": 95, "Ba 5d": 1, "the rest": 4}, "shares_of_the_lowest_empty_state_percent": {"Sn 5s": 19, "O 2p": 15, "the rest": 65}}, "ground_state": {"method": "r²SCAN", "program": "our DFT code", "energy_above_hull_meV_per_atom": 113, "magnetic_order": "none"}, "notes_on_the_results": {"notes": ["The highest energy at which Ba 5p holds most of the states is −9.89 eV, and the next band begins 3.25 eV above that.", "The rest of the states lies in shells that aren't named, such as most elements' outer s, or in no orbital, as between the atoms. At the conduction-band bottom it is so large that the named shells are a poor description. Most metals' empty p shells aren't projected on, so their neighbours' counts and shares take in part of that weight.", "The remaining notes are on the crystal's structure and ground state.", "The crystal lies 113 meV per atom above another structure of this formula, a measured one (COD 1538370) in space group Pm-3m."]}, "run_times": {"this_property": ["Our DFT code, r²SCAN single point with density of states, 2 runs (10 atoms, 6×6×6 k-mesh, 12×12×12 k-mesh for the density of states): 18 to 20 s each on 16 vCPUs (AMD EPYC).", "Of these, the runs added for the analysis of the shells (methods run: r²SCAN) used 5.3 vCPU-minutes.", "Of these, the runs added for the analysis of the band edges (methods run: r²SCAN) used 4.8 vCPU-minutes.", "A calculation may also rest on runs that weren't added for it."]}}